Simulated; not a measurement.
{"what": "The passage of one Mo atom through monolayer 1T-HfS₂ with two S vacancies, one in each face and as close as they can be.", "series": ["Metals through monolayer 1T-HfS₂ with two S vacancies, one in each face and as close as they can be (the metal changes)", "Mo through openings in monolayer 1T-HfS₂ (the opening changes)", "Mo through sheets with two chalcogen vacancies, one in each face and as close as they can be (the sheet changes)"], "method": "Plane-wave PAW DFT in our DFT code, with a smooth cutoff about 450 eV, Gaussian smearing of 0.01 eV, a dipole correction and a search for lower electronic states at each minimum and top. Structures, and every value that names no other method, are from r²SCAN+rVV10 on Γ alone, at its own lattice constant. The values of HSE06+rVV10, rev-vdW-DF2, RPBE are single points at those structures, and not their own minima or saddles. HSE06's rVV10 has our DFT code's own fitted damping. RPBE has no dispersion. Each value under energies includes the change that r²SCAN+rVV10 gave on a Γ-centred 3×3 k-mesh. The periodic cell is neutral, with one guest, and the sheet free-standing, with no substrate, metal film or field. Energies are static, with no zero-point or thermal terms, and with collinear spin and no spin–orbit coupling.", "search": "The learned potential PET-MAD-S 1.6 proposed the structures: it dropped the atom on up to ten spots of each face (or of one, where they're alike) and put it at 16 random places in the sheet, all within 3.4 Å of the defect's middle, and relaxed 15 ways through, of which 2 had their minima relaxed in DFT. The minima and tops given here were then relaxed in r²SCAN+rVV10, with every atom free and the cell fixed, the tops by a climbing elastic band. The atom was also dropped into the widest channel in r²SCAN+rVV10 itself. The path is the lowest over all those hops, which may be joined through copies by symmetry. Hops that looked far lower than the highest weren't climbed. No path was tried on which the atom stays behind in place of one of the sheet's, so a lower route may exist. The landings and the path were chosen on the coarser k-mesh. In choosing the deepest minimum, one more within 0.15 eV of the lowest was also compared on the finer one.", "lab_check": "The barriers are unchecked, as we found no measured one for a metal's passage through a known opening. Against related measurements, mostly on supported sheets or bulk crystals, r²SCAN+rVV10 missed two of our marks. Taking a top under the free atom's energy plus 0.3 eV as passable, it gave 4 of 5 reported outcomes (3 of them inferred with DFT's help), but not the only one that was blocked, Au at bilayer silica. For K on graphene it gave a binding 46% (0.46 eV) stronger, and a height just over 7% lower, than those on graphite, against marks of 25% and 7%. It met our marks on 6 bond lengths in graphene's holes (1.2% off on average; 4 are EXAFS fits of N-doped carbon powders) and on adatoms' sites and magnetism (5 of 6 right, but not Co's site).", "known_errors": "The search can miss a lower path or minimum. A second one, with other random starts and twice the effort, moved 5 of 58 random cases' barriers by over 0.1 eV: one down by 0.4 eV (53%), and four up by 8 to 14%. Another learned potential led DFT to a barrier over 0.1 eV lower in 2 of 27 (by 4 to 5%), and to such a deeper minimum in 1 of 28 (by 7% of its binding). Cells about twice as large moved 10 barriers by 0.05 eV on average (1.5% of their mean, but 45% of the smallest), and their binding energies by up to 7%, though the cases that depend most on the k-mesh weren't among them. In 4 cases VASP, on the same structures, differed by up to 0.02 eV in the barrier (at most 8%) and up to 0.13 eV in the binding energy (29% of that one).", "definitions": "A minimum counts if the guest has pulled none of the sheet's atoms from its place and lies within 4.2 Å of the defect's axis, or else only where no other was found. A landing is the lowest such one that an atom dropped from that side relaxed into, which can lie within the sheet, or at which the proposed paths stopped at over 1.9 Å from the middle on that side, if the way from there has the same top. A barrier is the path's top over that landing, so it leaves out the energy to get away again afterwards. The binding energy is the free atom's and the empty sheet's, less that of the deepest minimum that counts, which needn't lie on the path. A height is over the sheet's middle plane, as that lies about the atom. The solid metal is bcc Mo.", "doubts": ["Some of these results are doubtful; see the notes after them."], "empty_sheet": {"cell": "Hf16S30", "unstrained_lattice_constant_A": 3.633, "faces_are_alike": true, "widest_straight_channel_radius_to_the_nuclei_A": 2.2, "cell_moment_muB": {"r²SCAN+rVV10": 2.0, "HSE06+rVV10": 2.0, "rev-vdW-DF2": 2.0, "RPBE": 2.0}, "about_the_moments": "On the finer k-mesh r²SCAN+rVV10 gives the cell 1.78 μB, so these moments, and the splitting of any levels, come partly from the coarser one.", "highest_filled_and_lowest_empty_level_from_the_upper_vacuum_eV": {"r²SCAN+rVV10": [-5.05, -4.95], "HSE06+rVV10": [-5.07, -4.81]}, "about": "This is the lowest form that was found from starts near the plain cut. One whose atoms have hopped to other sites could be lower.", "largest_move_as_the_opening_relaxed_A": 0.38}, "free_atom_moment_muB": {"r²SCAN+rVV10": 6.0, "HSE06+rVV10": 6.0, "rev-vdW-DF2": 6.0, "RPBE": 6.0}, "outcome": "In r²SCAN+rVV10 the cell's moment is 2 μB at the upper landing and 0 at the top, so the barrier assumes that the spin changes freely on the way.", "energies": {"barrier_from_above_eV": {"r²SCAN+rVV10": 1.57, "HSE06+rVV10": 1.69, "rev-vdW-DF2": 1.41, "RPBE": 1.57}, "binding_energy_eV": {"r²SCAN+rVV10": 4.04, "HSE06+rVV10": 4.17, "rev-vdW-DF2": 4.59, "RPBE": 3.61}, "top_over_the_free_atom_eV": {"r²SCAN+rVV10": -2.47, "HSE06+rVV10": -2.48, "rev-vdW-DF2": -3.18, "RPBE": -2.04}, "deepest_minimum_over_the_solid_metal_eV": {"r²SCAN+rVV10": 1.95}, "top_over_the_solid_metal_eV": {"r²SCAN+rVV10": 3.52}, "deepest_minimum_over_an_adatom_on_the_perfect_sheet_eV": {"r²SCAN+rVV10": -0.98, "HSE06+rVV10": -1.11, "rev-vdW-DF2": -0.44, "RPBE": -0.51}, "top_over_an_adatom_on_the_perfect_sheet_eV": {"r²SCAN+rVV10": 0.59, "HSE06+rVV10": 0.58, "rev-vdW-DF2": 0.97, "RPBE": 1.06}}, "agreement": {"barrier_from_above": "The 4 functionals span 0.28 eV (18% of r²SCAN+rVV10's value), and agree on the sign.", "binding_energy": "The 4 functionals span 0.98 eV (24% of r²SCAN+rVV10's value), and agree on the sign.", "top_over_the_free_atom": "The 4 functionals span 1.14 eV (46% of r²SCAN+rVV10's value), and agree on the sign."}, "rates": {"about": "log₁₀ of the passages a second of an atom at the upper landing, by Arrhenius's law with an assumed, and not calculated, attempt frequency of 10¹³ per second. It leaves out getting away on the far side, and the atom's leaving by easier ways.", "at_100_C": {"r²SCAN+rVV10": -8.2, "HSE06+rVV10": -9.8, "rev-vdW-DF2": -6.0, "RPBE": -8.2, "spread_in_decades": 3.8}, "at_400_C": {"r²SCAN+rVV10": 1.2, "HSE06+rVV10": 0.3, "rev-vdW-DF2": 2.4, "RPBE": 1.2, "spread_in_decades": 2.1}}, "landing_from_above": {"height_A": 1.6, "nearest_neighbours_A": {"S": [2.41, 2.41], "Hf": [2.65, 2.65, 2.94]}, "guest_hirshfeld_moment_muB": 1.27, "guest_bader_charge_e": -0.34, "largest_move_of_a_sheet_atom_A": 0.34, "cell_moment_muB": {"r²SCAN+rVV10": 2.0, "HSE06+rVV10": 2.0, "rev-vdW-DF2": 0.0, "RPBE": 2.0}, "highest_filled_and_lowest_empty_level_from_the_upper_vacuum_eV": {"r²SCAN+rVV10": [-5.17, -4.85], "HSE06+rVV10": [-5.35, -4.73]}}, "top_of_the_path": {"height_A": 1.08, "nearest_neighbours_A": {"Hf": [2.49, 2.61, 3.14], "S": [2.52]}, "guest_hirshfeld_moment_muB": 0.87, "guest_bader_charge_e": -0.28, "largest_move_of_a_sheet_atom_A": 0.53, "cell_moment_muB": {"r²SCAN+rVV10": 0.0, "HSE06+rVV10": 0.0, "rev-vdW-DF2": 0.0, "RPBE": 0.0}, "about_the_moments": "On the finer k-mesh r²SCAN+rVV10 gives the cell 0.22 μB, so these moments, and the splitting of any levels, come partly from the coarser one.", "highest_filled_and_lowest_empty_level_from_the_upper_vacuum_eV": {"r²SCAN+rVV10": [-5.03, -4.88], "HSE06+rVV10": [-5.08, -4.74]}, "energy_of_bending_the_sheet_alone_eV": 1.29}, "path": {"about": "From above to below, in r²SCAN+rVV10, without the finer mesh. Energies count from the landing from above, and the images' include the smearing's entropy.", "steps": [{"minimum_eV": 0.0, "height_A": 1.6, "nearest_neighbours_A": {"S": [2.41, 2.41], "Hf": [2.65, 2.65, 2.94]}}, {"hop": "climbed", "top_eV": 1.47, "images_height_A": [1.6, 1.46, 1.08, 0.78, 0.74], "images_eV": [0.0, 0.26, 1.47, 1.21, 1.08], "images_cell_moment_muB": [2.0, 2.0, 0.0, 2.0, 2.0]}, {"minimum_eV": 1.08, "height_A": 0.74, "nearest_neighbours_A": {"Hf": [2.44, 2.55, 3.05, 3.44], "S": [2.54, 2.56]}}, {"hop": "climbed", "top_eV": 1.32, "images_height_A": [0.74, 0.64, 0.29, 0.0, -0.44, -0.74], "images_eV": [1.08, 1.11, 1.25, 1.32, 1.18, 1.08], "images_cell_moment_muB": [2.0, 2.0, 2.0, 2.0, 2.0, 2.0]}, {"minimum_eV": 1.08, "height_A": -0.74, "nearest_neighbours_A": {"Hf": [2.44, 2.55, 3.05, 3.44], "S": [2.54, 2.56]}}, {"hop": "a copy of another by symmetry", "top_eV": 1.47, "images_height_A": [-0.74, -0.78, -1.08, -1.46, -1.6], "images_eV": [1.08, 1.21, 1.47, 0.26, 0.0], "images_cell_moment_muB": [2.0, 2.0, 0.0, 2.0, 2.0]}, {"minimum_eV": 0.0, "height_A": -1.6, "nearest_neighbours_A": {"S": [2.41, 2.41], "Hf": [2.65, 2.65, 2.94]}}], "crosses_this_far_from_the_axis_A": 0.0, "higher_paths_tops_eV": [1.81]}, "structures": {"about": "Cartesian positions in Å, from r²SCAN+rVV10, of the guest and of 24 of the sheet's atoms about its way.", "cell": [[14.533, 0.0, 0.0], [-7.267, 12.586, 0.0], [0.0, 0.0, 17.0]], "empty": ["Hf -1.06 1.83 0.00", "Hf -2.77 4.80 0.00", "S -0.89 3.70 1.48", "S -2.76 2.62 -1.48", "Hf 2.77 -4.80 0.00", "Hf 1.06 -1.83 0.00", "S 2.75 -2.62 1.48", "S 0.89 -3.70 -1.48", "Hf 2.98 1.72 -0.24", "S 4.49 0.56 1.36", "S 2.60 -0.50 -1.38", "Hf 0.92 4.74 -0.04", "S 2.73 3.61 1.36", "S 0.87 2.50 -1.38", "Hf 4.57 -1.57 -0.05", "S 4.68 2.70 -1.57", "S -4.68 -2.70 1.57", "Hf -4.57 1.57 0.05", "S -2.60 0.50 1.38", "S -4.49 -0.56 -1.36", "Hf -0.92 -4.74 0.05", "Hf -2.97 -1.72 0.24", "S -0.87 -2.50 1.38", "S -2.73 -3.61 -1.36"], "landing_from_above": ["Mo -0.49 -0.29 1.61", "Hf -0.94 1.69 -0.11", "Hf -2.76 4.72 -0.08", "S -0.90 3.67 1.37", "S -2.80 2.61 -1.52", "Hf 2.71 -4.75 -0.08", "Hf 0.99 -1.65 -0.11", "S 2.72 -2.61 1.37", "S 0.86 -3.73 -1.52", "Hf 2.72 1.57 -0.06", "S 4.46 0.49 1.41", "S 2.73 -0.52 -1.50", "Hf 0.90 4.73 -0.06", "S 2.65 3.61 1.41", "S 0.91 2.62 -1.50", "Hf 4.55 -1.59 -0.06", "S 4.52 2.61 -1.41", "S -4.58 -2.65 1.61", "Hf -4.49 1.56 0.05", "S -2.71 0.66 1.52", "S -4.43 -0.58 -1.32", "Hf -0.89 -4.67 0.05", "Hf -2.78 -1.61 0.33", "S -0.78 -2.68 1.52", "S -2.72 -3.55 -1.32"], "top_of_the_path": ["Mo 0.13 0.11 1.02", "Hf -0.80 1.89 -0.45", "Hf -2.72 4.72 -0.17", "S -0.86 3.71 1.24", "S -2.88 2.68 -1.66", "Hf 2.77 -4.89 -0.01", "Hf 0.97 -2.12 -0.06", "S 2.72 -2.78 1.53", "S 0.84 -3.97 -1.56", "Hf 2.62 1.76 0.04", "S 4.40 0.58 1.50", "S 2.39 -0.46 -1.09", "Hf 0.91 4.86 -0.17", "S 2.59 3.78 1.46", "S 1.09 2.86 -1.71", "Hf 4.49 -1.56 0.15", "S 4.53 2.63 -1.34", "S -4.56 -2.62 1.56", "Hf -4.43 1.56 0.02", "S -2.33 0.58 1.27", "S -4.43 -0.57 -1.34", "Hf -0.94 -4.86 0.06", "Hf -2.77 -1.69 0.23", "S -0.88 -2.71 1.52", "S -2.66 -3.59 -1.37"]}, "notes_on_the_results": {"doubts": ["The finer k-mesh moved r²SCAN+rVV10's binding energy from 3.71 to 4.04 eV, so it probably depends on the cell's size too."]}, "run_times": ["relaxation with r²SCAN+rVV10 in our DFT code (3 atoms): 8 s on 8 vCPUs (AMD EPYC).", "starting structures, relaxed by the learned potential PET-MAD-S 1.6 (46 atoms): 45 s on 4 vCPUs (AMD EPYC).", "r²SCAN+rVV10 relaxations in our DFT code, with searches for lower electronic states, 23 runs (46 to 47 atoms): 155 to 1,021 s each on 16 vCPUs (AMD EPYC).", "a search for resting places and paths, by the learned potential PET-MAD-S 1.6 (47 atoms): 572 s on 8 vCPUs (Intel Xeon).", "r²SCAN+rVV10 climbing elastic band in our DFT code, with a search for lower electronic states at its top, 3 runs (47 atoms): 947 to 5,118 s each on 16 vCPUs (Intel Xeon).", "single points in our DFT code, with searches for lower electronic states, by r²SCAN+rVV10, rev-vdW-DF2, RPBE, 5 runs (1 to 47 atoms): 29 to 737 s each on 16 vCPUs (AMD EPYC, Intel Xeon 6975P-C).", "HSE06+rVV10 single point in our DFT code, started from r²SCAN+rVV10's, with searches for lower electronic states, 4 runs (1 to 47 atoms): 16 to 53 s each on one H200.", "single points in our DFT code, with searches for lower electronic states, by r²SCAN+rVV10 (46 atoms): 191 s on 16 vCPUs (AMD EPYC).", "r²SCAN+rVV10 relaxation of the solid metal in our DFT code (1 atoms): 9 s on 8 vCPUs (AMD EPYC)."]}